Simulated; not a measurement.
{"formula": "PtSb2", "space_group": "Pa-3", "property": "each d shell's own U and V, and the gap and moments with them", "method": {"name": "linear response for U and V in r²SCAN, starting from the crystal as relaxed in r²SCAN", "program": "dft", "settings": {"element": "Pt"}, "run_in": "r²SCAN+U+V", "as_run": ["The DFT code calculated U and V by linear response in r²SCAN, without spin and with no atom moved, and repeated that until they were self-consistent."], "by_quantity": ["band gap: r²SCAN with its own U and V"], "in_general": "U, the repulsion within a d shell, and V, that with the ligands' p shells, come from their occupations' response to shifted levels, self-consistently in r²SCAN, on the ground state's structure and magnetic order. A U belongs to its functional and orbitals, here the 2+ ions'. Gaps missed measured ones by 0.4 eV on average in chlorides, bromides and chalcogenides, and 1 in oxides. MnF₂'s is over 3 eV too narrow. The DFT code calculates the states, their responses and each U and V. Our own scripts take means, gaps and orbitals' shares from its outputs, and the middle of any V that it gives only as a range.", "caveats": ["U and V are calculated, but the orbitals on which they act were chosen here partly for giving gaps nearer to some measured ones, perhaps including this crystal's."]}, "notes": ["The DFT code calculated U and V by linear response in r²SCAN, without spin and with no atom moved, and repeated that until they were self-consistent."], "values": {"mean_U_by_linear_response_in_r²SCAN_in_eV": 5.75, "mean_V_to_the_ligands_by_linear_response_in_r²SCAN_in_eV": 0.38, "band_gap_by_r²SCAN+U+V_in_eV": 0, "band_gap_by_r²SCAN+U_with_its_own_U_and_no_V_in_eV": 0, "largest_moment_of_an_atom_by_r²SCAN+U+V_in_μB": 0}, "structure": {"cell": {"a": 6.504}, "sites": [["Pt", "4a", 0, 0, 0], ["Sb", "8c", 0.3754, 0.3754, 0.3754]], "relaxed_in": "r²SCAN", "starting_structure": "a measured one from the Crystallography Open Database"}, "notes_on_the_results": {"notes": ["U: Pt 5.75 eV. V: Pt–Sb 0.38 eV at 2.70 Å.", "Raising the d levels of one Pt atom drives electrons out of its shell at 0.238 per eV with the potential held, and at 0.104 once the other electrons have responded. U is roughly the difference of those two rates' reciprocals.", "Occupations of the natural d orbitals, out of 1: Pt, 8.89 electrons, 0.95 × 3, 0.79 × 2 of each spin.", "Band gap: U and V, the same U alone and plain r²SCAN all give none.", "Within 0.3 eV of the Fermi level the states are 63% Sb p, 20% Pt d and 17% other orbitals. Here d is counted on the 2+ ions' orbitals, and the other orbitals are all the rest, such as s bands and the other cations' empty shells.", "The run has no spin, as the ground state has no moments, so its U can't open a Mott gap."]}, "run_times": {"this_calculation": ["r²SCAN+U+V self-consistent Hubbard parameters by DFPT with ground states and bands (12 atoms, 4×4×4 k-mesh, 4-point q-mesh): 8.9 min on 32 vCPUs (Intel Xeon)."]}}